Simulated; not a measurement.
{"formula": "Mg2Pd3Zn", "space_group": "Cmmm", "property": "orbital make-up of the electronic states", "method": {"name": "r²SCAN, with Löwdin's projections of the states", "program": "our DFT code", "known_error": "In our tests on 61 crystals, our DFT code and VASP agreed within 0.05 eV on a centre and 1 point on a share nine times in ten, but another choice of orbitals often changes a share by 10 to 60% of itself, and typically moves a centre by 0.1 eV, or by 0.3 for an early metal's d and 0.7 for a metal's p."}, "notes": ["Our DFT code projects the states on free atoms' orbitals, made orthogonal by Löwdin's method, and our own script averages over energy, so counts and shares are approximate.", "A shell's centre is the mean energy of the middle 80% of its filled states, over all its element's atoms, and its marks are the means around their 10% and 90% points. Its count includes its share of the bonds, so a formally empty shell has one too.", "In our tests against measurement (in arXiv:1505.05245 and arXiv:2007.11150), r²SCAN put the d states of Zn and Cd 1.6 to 3.2 eV too high.", "Energies are from the Fermi level, and states are counted down to −12 eV, or −17 for Zn 3d. A shell may have gaps between its marks, so its centre is a mean and needn't be a level. Weight in a distant band can pull a mark far out, and the centre too.", "Densities of states are of both spins, and are converged to about 5%, except beside narrow peaks and in dips. Those at the Fermi level are averaged over about 0.1 eV, so beside a steep edge they take in its tail."], "caution": "Some of these results are doubtful; see the notes after them.", "structure": {"cell": {"a": 4.219, "b": 12.654, "c": 6.76}, "sites": [["Mg", "2a", 0, 0, 0], ["Mg", "2d", 0, 0, 0.5], ["Mg", "4i", 0, 0.3336, 0], ["Pd", "4l", 0, 0.5, 0.2571], ["Pd", "8n", 0, 0.1691, 0.2617], ["Zn", "4j", 0, 0.3343, 0.5]], "relaxed_in": "r²SCAN", "starting_structure": "a calculated one from the Alexandria database"}, "values": {"filled_shells": {"Pd 4d": {"electrons_per_atom": 9.6, "centre_eV": -3.34, "lower_mark_eV": -4.8, "upper_mark_eV": -2.1}, "Zn 3d": {"electrons_per_atom": 10.0, "centre_eV": -7.42, "lower_mark_eV": -7.6, "upper_mark_eV": -6.8}}, "states_at_the_fermi_level_per_eV_per_atom": 0.24, "mean_states_per_eV_per_atom_in_ranges_from_the_fermi_level": {"−1.5 to 0 eV": 0.25, "−0.3 to 0 eV": 0.22, "0 to 0.3 eV": 0.31, "0 to 1.5 eV": 0.31}, "shares_at_the_fermi_level_percent": {"Pd 4d": 22, "the rest": 78}, "states_at_the_fermi_level_per_eV_per_atom_of_its_element": {"Pd 4d": 0.1, "Zn 3d": 0.006}}, "ground_state": {"method": "r²SCAN", "program": "our DFT code", "energy_above_hull_meV_per_atom": 6, "magnetic_order": "none"}, "notes_on_the_results": {"notes": ["Within 1.5 eV of the Fermi level the density of states, per eV and atom and averaged over about 0.1 eV, is highest (0.39) at +0.30 eV. Within 1.5 eV of the Fermi level it is lowest (0.20) at −0.40 eV.", "The rest of the states lies in shells that aren't named, such as most elements' outer s, or in no orbital, as between the atoms. At the Fermi level it is so large that the named shells are a poor description. Most metals' empty p shells aren't projected on, so their neighbours' counts and shares take in part of that weight."]}, "run_times": {"this_property": ["Our DFT code, r²SCAN single point with density of states (12 atoms, 486 k-points, 2,560-point k-mesh for the density of states): 46 s on 16 vCPUs (AMD EPYC)."]}}